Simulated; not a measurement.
{"formula": "TlGaZrCl6", "space_group": "P-31c", "property": "effective masses", "method": {"name": "r²SCAN+rVV10 without spin–orbit coupling or phonons, as the bare bands' conductivity masses, averaged over each edge's carriers at 300 K", "program": "The DFT code and BoltzTraP2 26.3.1"}, "notes": ["A carrier's mass is the harmonic mean over directions.", "The distance to the next band is the least at one k-point, among the states within 0.1 eV of the edge.", "A density-of-states mass gives the effective density of states at 300 K, and can lie under the conductivity mass where a band isn't parabolic.", "Spin–orbit coupling on its heavy atoms can change the masses markedly.", "Coordinates of k are in the reciprocal axes of the conventional cell.", "The remaining notes are on the crystal's structure and ground state.", "The gap of a halide in r²SCAN+rVV10 is typically 25 to 35% too narrow, by our tests."], "caution": "Some of these results are doubtful; see the notes after them.", "structure": {"cell": {"a": 7.255, "c": 12.076}, "sites": [["Tl", "2b", 0, 0, 0], ["Ga", "2c", "1/3", "2/3", 0.25], ["Zr", "2d", "2/3", "1/3", 0.25], ["Cl", "12i", 0.0469, 0.3944, 0.6322]], "relaxed_in": "r²SCAN+rVV10", "starting_structure": "a calculated one from the Alexandria database"}, "values": {"electron_mass_mₑ": 4.2, "electron_masses_by_direction_mₑ": {"in the ab plane": 6.3, "along c": 2.6}, "electron_density_of_states_mass_mₑ": 7.9, "effective_density_of_conduction_states_at_300_K_per_cm3": 5.6e+20, "conduction_bottom_at": "near k = (0.67, −0.33, 0.17)", "distance_to_the_next_conduction_band_eV": 0.0, "hole_mass_mₑ": 3.9, "hole_masses_by_direction_mₑ": {"in the ab plane": 3.6, "along c": 4.5}, "hole_density_of_states_mass_mₑ": 2.9, "effective_density_of_valence_states_at_300_K_per_cm3": 1.2e+20, "valence_top_at": "Γ", "distance_to_the_next_valence_band_eV": 0.01}, "ground_state": {"method": "r²SCAN+rVV10", "program": "dft", "energy_above_hull_meV_per_atom": 69, "magnetic_order": "none"}, "notes_on_the_results": {"on_the_method": {"known_error": "We have no test on bands as narrow as its electrons' and holes', whose masses depend strongly on the functional, and whose real carriers often hop as small polarons."}}, "run_times": {"this_property": ["r²SCAN+rVV10 single point with band energies, 6 runs (18 atoms, 32 k-points): from 7 s (bands at 12 k-points) to 79 s (bands at 320 k-points) on 16 vCPUs (Intel Xeon), summing to 2.9 min.", "r²SCAN+rVV10 single point with band energies (18 atoms, 32 k-points, bands at 1 k-point): 13 s on 4 vCPUs (Intel Xeon).", "BoltzTraP2, band interpolation and Boltzmann transport (18 atoms, 8 bands, 179 irreducible k-points): 11 s on 4 vCPUs (AMD EPYC).", "Together these used 47 vCPU-minutes."]}}